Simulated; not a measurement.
{"formula": "SrAg2TeSe4", "space_group": "Imma", "property": "orbital make-up of the electronic states", "method": {"name": "r²SCAN+rVV10, with Löwdin's projections of the states", "program": "our DFT code", "known_error": "In our tests on 61 crystals, our DFT code and VASP agreed within 0.05 eV on a centre and 1 point on a share nine times in ten, but another choice of orbitals often changes a share by 10 to 60% of itself, and typically moves a centre by 0.1 eV, or by 0.3 for an early metal's d and 0.7 for a metal's p."}, "notes": ["Our DFT code projects the states on free atoms' orbitals, made orthogonal by Löwdin's method, and our own script averages over energy, so counts and shares are approximate.", "A shell's centre is the mean energy of the middle 80% of its filled states, over all its element's atoms, and its marks are the means around their 10% and 90% points. Its count includes its share of the bonds, so a formally empty shell has one too.", "Energies are from the Fermi level, and states are counted down to −12 eV, or −17 for Te 5s, Te 5p and Se 4p. A shell may have gaps between its marks, so its centre is a mean and needn't be a level. Weight in a distant band can pull a mark far out, and the centre too.", "Densities of states are of both spins, and are converged to about 5%, except beside narrow peaks and in dips. Those at the Fermi level are averaged over about 0.1 eV, so beside a steep edge they take in its tail.", "The rest of the states lies in shells that aren't named, such as most elements' outer s, or in no orbital, as between the atoms. Most metals' empty p shells aren't projected on, so their neighbours' counts and shares take in part of that weight.", "The empty d shell of Sr is projected on for the shares, and not for the counts.", "The d shell of Sr is wide enough to take in part of the neighbours' states, so its weight at the Fermi level can be too high.", "These states are calculated without spin–orbit coupling, which would split Se 4p and Te 5p.", "The remaining notes are on the crystal's structure and ground state.", "r²SCAN+rVV10 puts Cu's and Ag's filled d levels too high, so such a compound's gap is typically 0.6 to 1.1 eV too narrow, and can close."], "values": {"filled_shells": {"Ag 4d": {"electrons_per_atom": 9.8, "centre_eV": -3.64, "lower_mark_eV": -4.6, "upper_mark_eV": -2.0}, "Te 5s": {"electrons_per_atom": 2.0, "centre_eV": -11.85, "lower_mark_eV": -14.4, "upper_mark_eV": -5.4}, "Te 5p": {"electrons_per_atom": 3.3, "centre_eV": null, "lower_mark_eV": null, "upper_mark_eV": -1.8}, "Se 4p": {"electrons_per_atom": 4.8, "centre_eV": -2.67, "lower_mark_eV": -5.1, "upper_mark_eV": -0.6}}, "states_at_the_fermi_level_per_eV_per_atom": 0.21, "mean_states_per_eV_per_atom_in_ranges_from_the_fermi_level": {"−1.5 to 0 eV": 0.62, "−0.3 to 0 eV": 0.46, "0 to 0.3 eV": 0.19, "0 to 1.5 eV": 0.27}, "shares_at_the_fermi_level_percent": {"Se 4p": 56, "Te 5p": 15, "Ag 4d": 15, "Sr 4d": 2, "the rest": 11}, "states_at_the_fermi_level_per_eV_per_atom_of_its_element": {"Ag 4d": 0.12, "Sr 4d": 0.032, "Te 5s": 0.006, "Te 5p": 0.25, "Se 4p": 0.23}}, "structure": {"cell": {"a": 8.051, "b": 8.218, "c": 11.893}, "sites": [["Ag", "4a", 0, 0, 0], ["Ag", "4c", 0.25, 0.25, 0.25], ["Sr", "4b", 0, 0, 0.5], ["Te", "4d", 0.25, 0.25, 0.75], ["Se", "8h", 0, 0.011, 0.2437], ["Se", "8i", 0.2277, 0.25, 0.9871]], "relaxed_in": "r²SCAN+rVV10", "starting_structure": "a calculated one from the Alexandria database"}, "ground_state": {"method": "r²SCAN+rVV10", "program": "our DFT code", "energy_above_hull_meV_per_atom": 110, "magnetic_order": "none"}, "notes_on_the_results": {"notes": ["Part of Te 5p lies far down, among the s bands, which pull its lower mark down to −8.7 eV, and can pull its centre too, which comes out at −4.41 eV, so neither is given as a value.", "Within 1.5 eV of the Fermi level the density of states, per eV and atom and averaged over about 0.1 eV, is highest (0.89) at −0.55 eV. It stays above half of that from −0.72 to −0.18 eV. Within 1.5 eV of the Fermi level it is lowest (0.17) at +0.05 eV.", "The remaining notes are on the crystal's structure and ground state.", "The crystal's relaxation began in space group C2/c with 16 atoms in the primitive cell, and ended within 0.03 Å of the higher symmetry of space group Imma."]}, "run_times": {"this_property": ["Our DFT code, r²SCAN+rVV10 single point with density of states, 2 runs (16 atoms, 6×6×6 k-mesh, 11×11×11 k-mesh for the density of states): 46 s to 2.2 min each on 16 vCPUs.", "Of these, the runs added for the analysis of the shells (methods run: r²SCAN+rVV10) used 12 vCPU-minutes.", "Of these, the runs added for the analysis of the Fermi level (methods run: r²SCAN+rVV10) used 36 vCPU-minutes.", "A calculation may also rest on runs that weren't added for it."]}}